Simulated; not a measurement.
{"what": "Modifying a surface, as before an etch: added O, on bare Nb(110)", "coverage": "4 O atoms in the cell, which is 4.3 per nm², or 1/3 for each (1×1) cell of the unreconstructed face", "series": "The coverage changes, through 1, 3, 4, 6, 9, 12, 18 and 24 in the cell.", "method": "Plane-wave PAW DFT in our DFT code, with a smooth cutoff centred on 570 eV, a shifted 3×4 mesh, a dipole correction, and Gaussian smearing of 0.2 eV, extrapolated to zero. Slabs and gases were relaxed in r²SCAN+rVV10. RPBE and rev-vdW-DF2 are single points on the r²SCAN+rVV10 structures and lattice, and of those only rev-vdW-DF2 has dispersion. The cell keeps the untreated lattice, so a modified layer can be strained. Energies have no zero-point, thermal or spin–orbit terms, and none is a barrier. Each slab's energy had a search for lower electronic states, spin-polarised ones included. Each gas is the lowest of a few shapes, in each functional's own lowest spin, which needn't be the measured ground state.", "starting_surface": "Nb₆₀, over 92.1 Å². The slab was cut from the bulk crystal, with 5 atomic layers. The lowest 2 are held at the bulk's places.", "search": "Basin hopping with short anneals, on the learned potentials PET-MAD-XS and PET-MAD-S (1.6), which have no spin, tried 7,634 structures, with the added atoms on the surface, in its bonds and beneath it. The lowest structures with other added elements were also tried here, first on a learned potential. The surface's own atoms could move, but none was added or lost. A structure didn't count if a molecule had come off, if two like added atoms had bonded, if one lay among the held atoms, or if it stood over 6 Å above the starting top. DFT calculated 16 of them and relaxed 7, with PET-MAD-S choosing the optimiser's steps. DFT ranked them without spin, apart from the few that had a search for lower states. The lowest in this cell needn't be the real surface's form, nor one that it can reach.", "known_errors": "This kind's check against measurements passed for structures, and missed for energies and levels. In r²SCAN+rVV10, 25 bond lengths of adatoms on metals, Si and Ge were off by a mean 1.3% (0.03 Å), and the commonest site was right in all 30 layers, though for I on Ni(100) the lowest structure was a rebuilt one, and not the measured overlayer. It overbound H, O, Cl and I on metals by a mean 12% of the bond to the free atom (0.41 eV in 14 cases, against a mark of 8%), and by 28% in the four with a halogen. On those 14, rev-vdW-DF2 erred by 12% and RPBE by 5%. They take the lowest calculated coverage, which can be below the measured one. In r²SCAN+rVV10, eight changes of a work function, ionisation energy or electron affinity were off by a mean 38% (0.51 eV, against a mark of 25%), and 11 of 12 measured signs were right. The largest error was 87% (2.6 eV), for O on diamond, where the search found a rebuilt layer that the real surface needn't have. Against nine measured enthalpies of reactions among main-group gases, the bare electronic energies were off by a mean 2% (0.16 eV) in r²SCAN+rVV10, 8% in RPBE, 5% in rev-vdW-DF2 and 2% in HSE06. Against four of tungsten's fluorides, which also lack spin–orbit coupling, r²SCAN+rVV10 overbound by a mean 7% (0.9 eV). Removal energies haven't been checked against measurements, and aren't etch rates. They can jump by several eV between coverages, with how well the hole heals. Of about 1,600 whose remaining atoms another calculation also reached, a fifth were over 10% lower with the rest in its lowest known form. RPBE's removal energies can be far below the others'. In one test each on Si, TiN and HfO₂, relaxing the slabs in RPBE at its own volume raised them by 1, 5 and 19% (up to 0.65 eV), which closed under a fifth of that difference. A second search, twice as hard and from another seed, ended over 0.05 eV a cell above or below the first in 3 of 78 plain overlayers, and in 33 of 76 rebuilt layers. Those 33 differed by a median 3% of the mean reaction energy (0.04 eV), and four by over 10%. On the same structures and one k-point, VASP differed from our DFT code by a mean 0.7% in both 173 reaction energies (0.01 eV) and 100 removal energies (0.03 eV).", "lowest_structure_in_r²SCAN+rVV10": "The added atoms lie on the surface, and break none of its back bonds.", "reaction_energies_eV (negative is downhill)": [{"reaction": "1/2 O₂(g) → O(surface)", "mean_from_the_starting_surface": {"r²SCAN+rVV10": -5.24, "RPBE": -4.51, "rev-vdW-DF2": -4.97}, "methods_on_its_sign": "they agree", "mean_from_3_to_4_in_the_cell": {"r²SCAN+rVV10": -5.19, "RPBE": -4.47, "rev-vdW-DF2": -4.95}}, {"reaction": "O(g) → O(surface)", "mean_from_the_starting_surface": {"r²SCAN+rVV10": -8.08, "RPBE": -7.4, "rev-vdW-DF2": -8.05}, "methods_on_its_sign": "they agree"}, {"reaction": "H₂O(g) → O(surface) + H₂(g)", "mean_from_the_starting_surface": {"r²SCAN+rVV10": -2.76, "RPBE": -2.15, "rev-vdW-DF2": -2.55}, "methods_on_its_sign": "they agree"}], "taking_off_an_atom": {"about": "The energy to take one atom of the surface into the gas, alone or with ligands from within 5 Å. PET-MAD-S ranked up to 12 unlike atoms that have enough within that reach, mostly with only their own and the nearest others, and DFT relaxed what the easiest of those left behind. That had no further search, so each value is an upper bound on its reaction's energy in this cell. A lone atom was taken from a modified site. Bonds and moves are net changes, since a like atom can drop into the hole. Only these products were tried.", "from_this_surface": [{"leaves_as": "Nb(g)", "its_unpaired_electrons_in_r²SCAN+rVV10": 5, "energy_eV": {"r²SCAN+rVV10": 7.45, "RPBE": 7.08, "rev-vdW-DF2": 7.99}, "methods_on_the_sign": "they agree", "bonds_cut": {"Nb–Nb": 6, "Nb–O": 1}, "net_bonds_gained_by_the_rest": {"Nb–Nb": 1, "Nb–O": 2}, "atoms_tried": 5, "largest_move_of_the_rest_Å": 1.26}, {"leaves_as": "NbO₂(g)", "its_unpaired_electrons_in_r²SCAN+rVV10": 1, "energy_eV": {"r²SCAN+rVV10": 9.62, "RPBE": 7.5, "rev-vdW-DF2": 8.92}, "methods_on_the_sign": "they agree", "bonds_cut": {"Nb–Nb": 6, "Nb–O": 6}, "its_ligands": "It had none of its 2 ligands, and took 2 from other atoms.", "atoms_tried": 9, "largest_move_of_the_rest_Å": 0.35}], "from_the_starting_surface": [{"leaves_as": "Nb(g)", "its_unpaired_electrons_in_r²SCAN+rVV10": 5, "energy_eV": {"r²SCAN+rVV10": 8.08, "RPBE": 7.62, "rev-vdW-DF2": 8.63}, "methods_on_the_sign": "they agree", "bonds_cut": {"Nb–Nb": 6}, "atoms_tried": 2, "largest_move_of_the_rest_Å": 0.13}]}, "the_modified_layer": {"about": "All in r²SCAN+rVV10, as means over each group. For the surface's own atoms, two numbers are the values before and after the modification. Bonds are judged by distance. A back bond joins two of the starting surface's atoms, other than H and terminal groups, and counts as broken once it's 25% longer or another atom has gone into it. ICOHP (more negative for a stronger covalent bond, and not a bond energy) and the bond order ICOBI come from our DFT code's own, still provisional projection, and compare only between bonds of the same elements. Bader's charges are left out where their basins are in doubt. Löwdin's depend on the projection, and show only trends.", "added_atoms": [{"atoms": "2 O, bonded to 3 Nb", "height_over_those_Å": 1.04, "Bader_charge_e": -1.24, "Löwdin_charge_e": -0.65, "O–Nb": {"length_Å": 2.044, "range_Å": [2.01, 2.11], "ICOHP_eV": -4.42, "ICOBI": 0.59}}, {"atoms": "2 O, bonded to 3 Nb", "height_over_those_Å": 0.99, "Bader_charge_e": -1.25, "Löwdin_charge_e": -0.64, "O–Nb": {"length_Å": 2.03, "range_Å": [2.0, 2.08], "ICOHP_eV": -4.56, "ICOBI": 0.6}}], "lowest_and_highest_added_atom_over_the_starting_top_Å": [1.19, 1.25], "mean_distance_to_the_nearest_like_added_atom_Å": {"O": 3.53}, "the_surface's_atoms": [{"atoms": "4 Nb, bonded to 1 O of the added atoms", "rise_Å": 0.07, "Bader_charge_e": [-0.1, 0.24], "change_of_Löwdin_charge_e": 0.2, "back_bonds_an_atom": {"before": 6.0, "kept": 6.0}, "kept_back_bonds": {"to": "Nb", "length_Å": [2.827, 2.83], "ICOHP_eV": [-2.13, -1.99], "ICOBI": [0.602, 0.534]}}, {"atoms": "4 Nb, bonded to 2 O of the added atoms", "rise_Å": 0.27, "Bader_charge_e": [-0.1, 0.81], "change_of_Löwdin_charge_e": 0.53, "back_bonds_an_atom": {"before": 6.0, "kept": 6.0}, "kept_back_bonds": {"to": "Nb", "length_Å": [2.827, 2.951], "ICOHP_eV": [-2.13, -1.49], "ICOBI": [0.603, 0.4]}}], "broken_back_bonds_in_the_cell": 0}, "levels_eV": {"work_function_before_and_after": {"r²SCAN+rVV10": [4.69, 4.31], "RPBE": [4.38, 4.06], "rev-vdW-DF2": [4.72, 4.48]}, "its_change": {"r²SCAN+rVV10": -0.38, "RPBE": -0.32, "rev-vdW-DF2": -0.24}}, "other_structures": {"others_that_r²SCAN+rVV10_relaxed_to_within_0.01_to_0.2_eV_a_cell": 1, "some_with_other_sites_or_bonds (which needn't be the next lowest)": [{"r²SCAN+rVV10_energy_above_this_one_eV_a_cell": 0.75, "added_atoms": "3 O bonded to 3 Nb; 1 O bonded to 6 Nb, with at least one of those over 0.6 Å above it. Broken bonds of the surface's own: 0."}]}, "structure": {"about": "Relaxed in r²SCAN+rVV10, in Cartesian Å, and without its 36 deepest atoms.", "cell": [[10.925, 0.0, 0.0], [-3.973, 8.427, 0.0], [0.0, 0.0, 29.0]], "added": ["O 3.81 3.74 12.47", "O 5.13 0.47 12.47", "O 6.17 6.38 12.41", "O -1.20 6.26 12.41"], "others": ["Nb -2.98 6.32 11.49", "Nb 4.47 2.11 11.49", "Nb 5.01 5.02 11.48", "Nb -0.05 7.63 11.48", "Nb 2.07 3.54 11.30", "Nb 6.87 0.68 11.30", "Nb -0.46 4.69 11.28", "Nb 5.43 7.96 11.28", "Nb -0.99 2.11 11.24", "Nb 2.48 6.32 11.12", "Nb 7.41 3.43 11.10", "Nb 1.53 0.78 11.10", "Nb 5.94 2.83 9.02", "Nb 3.00 1.39 9.02", "Nb 1.00 5.60 9.01", "Nb 3.97 7.04 9.01", "Nb 3.48 4.22 8.99", "Nb 1.49 8.42 8.99", "Nb 0.01 0.01 8.98", "Nb 8.93 4.21 8.98", "Nb -1.49 7.01 8.97", "Nb 6.46 5.63 8.97", "Nb 0.51 2.80 8.97", "Nb 8.43 1.42 8.97"]}, "run_times": ["r²SCAN+rVV10 relaxation of the starting surface in our DFT code, with other functionals' single points (60 atoms): 4,044 s on 16 vCPUs (Intel Xeon).", "r²SCAN+rVV10 relaxations of a gas in our DFT code, with other functionals' single points, 6 runs (1 to 3 atoms): 29 to 966 s each on 8 vCPUs (AMD EPYC, Intel Xeon).", "relaxations with the treatment undone, on the learned potential PET-MAD-S (1.6): 14 s on 32 vCPUs (AMD EPYC).", "r²SCAN+rVV10 relaxations of the surfaces that products leave behind, in our DFT code, with other functionals' single points, 2 runs (59 to 61 atoms): 915 to 4,035 s each on 32 vCPUs (AMD EPYC, Intel Xeon).", "basin hopping on the learned potentials PET-MAD-XS and PET-MAD-S (1.6), 2 runs (64 atoms): 552 to 583 s each on 16 vCPUs (AMD EPYC, Intel Xeon).", "r²SCAN+rVV10 relaxations of a coverage's candidates in our DFT code, with other functionals' single points (64 atoms): 4,782 s on 32 vCPUs (AMD EPYC).", "relaxations with a learned potential, and not DFT, 2 runs (64 atoms): 1 to 2 s each on one shared H100."]}